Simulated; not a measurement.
{"formula": "YMgGaGe2", "space_group": "P3m1", "property": "optical response and colour of a metal", "method": {"name": "r²SCAN", "program": "dft", "known_error": "In our tests on 21 metals, its reflectance near 633 nm missed the measured one by 4 percentage points in the median, but by 19 to 28 in copper, TiN and AuAl₂, and in an earlier test by 38 in VN."}, "notes": ["The spectrum is that of independent particles, without local fields or spin–orbit coupling. The free electrons' damping isn't calculated, but taken as 0.1 eV. The transitions between bands are smeared by 0.1 eV, and their lifetimes, which would smooth peaks and dips, are left out.", "A reflectance is a flat surface's at normal incidence, and the colour is that of its mirror reflection in daylight. They and ε are means over polarisations. The film is free-standing and has that mean ε, and the sunlight is AM1.5G. The sphere is far smaller than the wavelength, and a value for a range is a mean over photon energy. The dip is the lowest clear local minimum from 390 to 750 nm, and its place is only rough.", "The lowest plasmon is taken as the first energy at which ε₁ rises through zero with an ε₂ under 2, or under 5 if that zero is sharp. The strongest peak of energy loss can lie far higher. Over 8 eV ε₁ often grazes zero, so the plasmon can be many eV wide, and another zero could have counted. Its energy hasn't been tested against measurement."], "structure": {"cell": {"a": 4.259, "c": 6.911}, "sites": [["Y", "1a", 0, 0, 0], ["Mg", "1b", "1/3", "2/3", 0.359], ["Ga", "1c", "2/3", "1/3", 0.6199], ["Ge", "1b", "1/3", "2/3", 0.7521], ["Ge", "1c", "2/3", "1/3", 0.2367]], "relaxed_in": "r²SCAN", "starting_structure": "a guess, made by putting other elements into another crystal's structure, and relaxing or resizing it with learned potentials"}, "values": {"unscreened_plasma_energy_of_free_electrons_eV": 1.77, "least_unscreened_plasma_energy_over_polarisations_eV": 1.65, "polarisation_of_plasmon_and_onset": "none, as they are those of the mean ε", "lowest_plasmon_eV": 14.75, "interband_onset_eV": null, "reflectance_percent": {"450 nm": 54, "550 nm": 47, "633 nm": 49, "650 nm": 50}, "permittivity_at_633_nm": {"ε1": 8.7, "ε2": 20}, "dip_in_reflectance": {"wavelength_nm": 550, "reflectance_percent": 47}, "interband_ε2": {"0.5 eV": 11, "0.75 eV": 10, "1 eV": 19, "1.25 eV": 22, "1.5 eV": 23, "2 eV": 19, "3 eV": 22, "5 eV": 9.6}, "colour_CIELAB": {"L*": 74, "a*": 3, "b*": -6, "C*": 7}, "sunlight_absorbed_by_an_opaque_piece_percent": 50, "daylight_through_a_10_nm_film_percent": 23, "width_of_hyperbolic_range_eV": 0.0, "absorption_of_a_small_sphere_in_water_um2_per_um3": {"400 to 700 nm": 9.5, "700 to 1350 nm": 3.1}, "mean_interband_ε2_from_800_to_2500_nm": 17}, "ground_state": {"method": "r²SCAN", "program": "dft", "energy_above_hull_meV_per_atom": 3, "magnetic_order": "none"}, "notes_on_the_results": {"notes": ["The free electrons' plasma energy is 1.77 eV (1.8 across c and 1.7 along c). The mean ε₁ first rises through zero at 0.30 eV, but with an ε₂ of 15 that is too damped to count as a plasmon. The lowest zero that is sharp, or has little loss, is the plasmon at 14.75 eV.", "Up to 8 eV, the mean ε₂ of the transitions between bands has local peaks of 25 at 1.6 eV and 25 at 2.8 eV. It is already over 1 at 0.3 eV, the lowest energy that is looked at, so no onset is given. A clear window, in which it stays under 1 just above the plasmon, is looked for only where the plasmon lies under 5 eV.", "The absorption of a small sphere of it in water has no strong, clear peak between 0.5 and 5 eV, but rises to 52 μm² per μm³ by 5 eV. The sphere's plasmon needs ε₁ near −3.5 and a small ε₂.", "From 2.88 eV to 3.22 eV, ε₁ is negative for one polarisation and positive for another. But to count as hyperbolic it has to be larger in size than ε₂ in both, and no such range is 0.05 eV wide. Within that stretch it comes nearest at 3.07 eV, where ε is −2.0 + 19i across c and 2.5 + 23i along c."]}, "run_times": {"this_property": ["r²SCAN single point with independent-particle optics (5 atoms, 700 k-points, 69 bands, k·p interpolation between the k-points): 44 s on 4 vCPUs (AMD EPYC)."]}}